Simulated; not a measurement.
{"formula": "Ca2MgZn3", "space_group": "P6_3/mmc", "property": "relaxed structure and formation energy", "method": {"name": "r²SCAN", "program": "dft", "known_error": "On alloys and other crystals with few anions or none in our tests, it missed measured formation enthalpies by 0.05 eV per atom and volumes by 1.5% on average. Its competing phases and elements may have used any of our builds. Put on one zero, their energies agreed within 0.13 meV per atom in nine of ten, but about one magnetic run in fifty ended in another state."}, "notes": ["A learned potential took the relaxation's first steps, and DFT finished it. No distortion of lower symmetry was looked for, except any that an order of spins or orbitals brings, so the crystal may be unstable against one.", "The hull is built from a list of measured and predicted phases of these elements, in the same method. Most of those were relaxed by a learned potential and then loosely by DFT, which in a few left the potential's cell as it was.", "The states at the Fermi level are averaged over about 0.1 eV.", "The formation energy is relative to fcc Ca, hcp Mg and hcp Zn.", "Our list of phases has no other structure of this formula, so none was compared."], "values": {"formation_energy_eV_per_atom": -0.227, "energy_above_hull_meV_per_atom": 44, "cohesive_energy_eV_per_atom": 1.94, "band_gap_eV": 0.0, "states_at_fermi_level_per_eV_per_atom": 0.52, "unenhanced_sommerfeld_coefficient_mJ_per_K2_per_mol_of_atoms": 1.23, "density_g_per_cm3": 3.86, "volume_Å3_per_atom": 21.54, "magnetic_order": "none", "dimensions_of_bonding": 3, "is_polar": false, "nearest_neighbours_Å": {"Zn–Zn": 2.73, "Mg–Zn": 2.86, "Ca–Zn": 3.28}, "neighbours": {"Ca": "9 Zn (3 at 3.28 and 6 at 3.32 Å), 3 Mg at 3.35 Å and 4 Ca (1 at 3.38 and 3 at 3.51 Å)", "Mg": "6 Zn at 2.86 Å and 6 Ca at 3.35 Å [icosahedron]", "Zn": "4 Zn (2 at 2.73 and 2 at 2.99 Å), 2 Mg at 2.86 Å and 6 Ca (2 at 3.28 and 4 at 3.32 Å) [icosahedron]"}, "lowest_mixture_of_other_formulas": [{"formula": "CaZn2", "space_group": "Imma", "share_of_atoms": 0.75, "formation_energy_eV_per_atom": -0.318, "structure_is_from": "the Materials Project"}, {"formula": "CaMg2", "space_group": "P6_3/mmc", "share_of_atoms": 0.25, "formation_energy_eV_per_atom": -0.131, "structure_is_from": "the Materials Project"}], "energy_above_that_mixture_meV_per_atom": 44}, "structure": {"cell": {"a": 5.718, "c": 9.129}, "sites": [["Ca", "4f", "1/3", "2/3", 0.0647], ["Mg", "2a", 0, 0, 0], ["Zn", "6h", 0.8258, 0.6516, 0.25]], "relaxed_in": "r²SCAN", "before_relaxation": {"source": "a calculated one from the Alexandria database", "space_group": "P6_3/mmc", "cell": {"a": 5.818, "c": 9.06}, "sites": [["Ca", "4f", "1/3", "2/3", 0.0632], ["Mg", "2a", 0, 0, 0], ["Zn", "6h", 0.8255, 0.651, 0.25]]}}, "notes_on_the_results": {"notes": ["No lower state came from starting with parallel or opposed spins."]}, "run_times": {"relaxation_and_ground_state": ["The learned potential PET-MAD, first guess at the structure, which DFT may not use (12 atoms): 10 s on 4 vCPUs (AMD EPYC).", "r²SCAN single point, 9 runs (12 atoms): from 9 s (144 k-points, light settings) to 27 s (144 k-points, spin-polarised, light settings) on 4 vCPUs (AMD EPYC), summing to 2.8 min.", "r²SCAN single point, 2 runs (24 atoms, 72 k-points, spin-polarised, light settings): 15 to 16 s each on 16 vCPUs (AMD EPYC).", "r²SCAN relaxation, 2 runs (12 atoms): 10 s (196 k-points, 5 steps) and 10 s (486 k-points, 4 steps) on 16 vCPUs (AMD EPYC).", "r²SCAN single point with band energies (12 atoms, 245 k-points, bands at 95 k-points): 11 s on 16 vCPUs (AMD EPYC).", "Together these used 28 vCPU-minutes."]}}